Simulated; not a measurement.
{"material": "amorphous SiO₂/largely crystalline HfO₂ with an oxide layer of 75% Pa and 25% Nb", "family": "dipole layers between amorphous silica and largely crystalline hafnia", "design": {"dopant": "Nb", "codopant": "Pa", "share": 75}, "added_cations_1e14_per_cm2": {"Nb": 1.81, "Pa": 5.44}, "method": "Learned potentials made this structure. NEP89 quenched the two films, and PET-MAD relaxed them, and then, with every mass set to 25 u, melted the middle of the stack at 5000 K, held it at 3200 K for 4.5 ps, cooled it to 1400 K in 9 ps and then to 100 K, and relaxed it. r²SCAN at 500 eV (PAW, Γ point, dipole correction) then relaxed it for up to 12 steps, towards 0.12 eV/Å. Atoms tagged 0 stayed where the potentials put them, and those tagged 2 moved as one body. The undoped stacks' and crystalline oxides' values were calculated beforehand in the DFT code, with the same PAW files. A threshold shift is the vacuum step of a blank, which is the same stack with a layer of HfO₂, less this stack's.", "check_against_measurements": "This method missed its check: for six elements, differences between mean shifts were 0.32 V off, where 0.25 was allowed and predicting no change gives 0.44. That supports a large change's direction, and not its size. The other quantities are unchecked. No measured shift was compared for Nb. No measured shift was compared for Pa.", "limits": "There is no silicon channel, gate metal or fixed charge, and the layer was put at the interface by hand. The potentials have no explicit long-range electrostatics. PET-MAD's energies favour large dipoles more than r²SCAN's do, so it probably exaggerates differences between layers. The slab's free faces can set its gap. The melt's height is fixed by an assumed volume for each oxide, which the added thickness mostly repeats.", "note": "This is one small glass. Its step scatters from glass to glass by 0.6 to 1.2 V, depending on the layer, so only the mean of many is a prediction. A state's shares are as the DFT code divides it among the atoms, and another division would give other shares.", "zero_of_the_shifts": "The blank only adds HfO₂ to HfO₂, which should shift nothing, yet its vacuum step lies 0.26 ± 0.05 V from that of the stack with no layer, for an unknown cause. So the zero of these shifts is unsure by about that much, and those from the blank were mostly more negative than the measured ones. This layer's mean shift is negative from the blank and positive from the stack with no layer, so the calculation doesn't show which way it moves a threshold.", "threshold_shift_of_all_cells_V": {"mean": -0.155, "standard_error": 0.06, "cells": 128, "mean_from_the_stack_with_no_layer": 0.11}, "r2SCAN": {"vacuum_step_hafnia_less_silica_eV": -0.615, "slab_gap_eV": 2.559, "highest_filled_state_shares": {"O": 0.95, "Si": 0.0, "Hf": 0.04, "Pa": 0.0, "Nb": 0.0}, "lowest_empty_state_shares": {"O": 0.13, "Si": 0.0, "Hf": 0.01, "Pa": 0.78, "Nb": 0.08}, "threshold_shift_V": -0.681, "largest_force_left_eV_per_angstrom": 0.097, "dopants": {"Nb": {"effective_coordination_number": 4.23, "oxygen_bond_angstrom": 1.895, "share_of_its_oxygens_on_Si": 0.2, "share_of_its_oxygens_on_Hf": 0.7}, "Pa": {"effective_coordination_number": 4.36, "oxygen_bond_angstrom": 2.11, "share_of_its_oxygens_on_Si": 0.23, "share_of_its_oxygens_on_Hf": 0.65}}, "Si_O_Si_bridges": 43, "oxygens_on_one_Si": 10, "O_O_bonds": 0}, "structure_from_the_learned_potentials": {"cell_angstrom": [10.5, 10.5, 30.0], "elements": "O O Si O O O O Si O O O Si O O O Si O Si Si O O O O O O O Si O Si Si O O O Si O O Si O Si O Si O O O O Si O O Si O Si O O O O Si O O Si O O Si Si O O Si Si O Si Si O O O O Hf O O O O O O O O O Hf Hf O Hf Hf O O Hf O Hf O O O Hf O Hf Hf O O O O O O Hf Hf O O O Hf Hf O O Hf O Hf O O Hf O O O Hf O O O O Hf Hf O Hf O O O Hf O O O O Hf Hf O O O Pa O O Nb O Pa O Pa Pa O O Pa O O O O O Nb O O O O O Pa O", "tags": "1000100110000110010010110010011010101111100110011111001110000100111100112212111222122212111221121121212122212211121212112222122111122211211121211111111111111111111111111111", "positions_angstrom": [[6.531, 9.035, 10.068], [10.329, 9.98, 5.58], [3.38, 1.358, 6.283], [6.757, 5.049, 8.477], [0.98, 9.5, 9.92], [6.169, 8.656, 5.78], [4.841, 9.188, 7.962], [3.799, 7.246, 10.846], [6.5, 2.328, 12.658], [3.032, 5.545, 5.355], [8.821, 7.913, 5.656], [7.364, 7.682, 6.324], [7.902, 3.769, 6.508], [8.476, 7.178, 10.307], [4.12, 3.306, 12.313], [0.332, 0.782, 6.399], [10.494, 8.426, 7.689], [4.22, 2.04, 9.253], [10.331, 9.633, 8.778], [9.469, 2.91, 8.504], [9.125, 4.026, 10.892], [4.723, 3.605, 9.104], [6.162, 4.525, 11.124], [3.096, 1.95, 10.4], [10.488, 4.592, 6.8], [1.016, 7.548, 5.39], [10.211, 3.389, 9.852], [3.54, 8.05, 6.018], [9.413, 3.357, 6.944], [5.682, 3.734, 12.469], [2.096, 4.942, 13.53], [0.295, 0.471, 8.002], [0.294, 2.127, 10.72], [10.304, 8.426, 6.058], [4.588, 6.199, 9.817], [1.853, 0.997, 5.963], [1.275, 8.603, 11.223], [10.299, 8.29, 11.795], [3.361, 1.932, 11.981], [7.944, 9.737, 14.412], [0.362, 1.852, 12.349], [9.912, 2.078, 6.076], [6.963, 6.157, 6.02], [5.224, 0.766, 9.636], [0.828, 4.482, 9.279], [3.625, 4.202, 6.121], [1.872, 6.428, 7.521], [2.128, 7.247, 10.822], [7.832, 8.361, 9.4], [4.064, 8.807, 10.388], [5.578, 4.886, 9.645], [2.092, 9.267, 12.467], [3.558, 1.579, 7.89], [3.666, 2.724, 5.432], [8.018, 10.133, 18.99], [5.132, 9.626, 9.492], [4.34, 3.322, 15.685], [4.324, 0.111, 5.816], [2.386, 6.914, 6.037], [5.187, 4.408, 6.489], [7.48, 7.823, 7.923], [9.143, 7.184, 11.813], [4.714, 9.126, 6.361], [2.556, 3.998, 7.345], [9.954, 5.886, 12.355], [9.415, 4.363, 12.472], [5.051, 4.704, 15.308], [10.473, 3.275, 13.031], [6.7, 4.818, 6.866], [1.29, 4.928, 7.757], [8.543, 6.629, 15.608], [8.845, 9.631, 9.342], [6.396, 5.792, 24.58], [1.146, 8.546, 22.82], [6.07, 4.826, 18.406], [1.138, 5.818, 22.629], [3.595, 1.611, 18.082], [0.198, 8.334, 14.593], [6.73, 7.192, 21.092], [4.65, 8.548, 22.808], [4.649, 0.572, 22.623], [6.397, 0.542, 24.576], [1.955, 1.647, 12.731], [2.894, 5.793, 24.574], [9.899, 9.666, 23.117], [8.145, 1.828, 24.213], [0.795, 7.645, 18.111], [8.145, 7.077, 24.21], [10.253, 7.438, 16.256], [5.616, 8.979, 13.601], [2.943, 7.018, 19.896], [4.646, 1.83, 24.207], [4.645, 3.296, 22.818], [6.549, 8.662, 18.37], [9.66, 9.283, 16.789], [9.896, 8.23, 24.645], [5.686, 4.696, 13.784], [9.839, 3.773, 19.1], [6.394, 8.233, 24.632], [1.216, 6.106, 20.514], [4.646, 7.082, 24.202], [5.29, 8.942, 19.982], [6.394, 2.983, 24.641], [5.389, 4.795, 20.287], [1.142, 3.293, 22.817], [9.893, 5.788, 24.58], [8.152, 8.542, 22.82], [9.917, 10.239, 14.877], [9.892, 4.412, 23.11], [9.893, 2.981, 24.638], [2.745, 9.797, 20.904], [1.126, 4.961, 18.868], [4.907, 6.788, 20.65], [2.893, 4.414, 23.11], [10.035, 9.983, 20.936], [2.9, 8.232, 24.631], [1.146, 0.658, 20.527], [9.9, 0.54, 24.589], [8.428, 6.429, 20.496], [3.066, 1.732, 20.565], [2.894, 2.982, 24.637], [2.899, 9.665, 23.106], [8.152, 0.567, 22.632], [4.647, 5.817, 22.625], [0.79, 2.479, 19.605], [1.144, 1.829, 24.209], [2.901, 0.541, 24.574], [5.482, 6.804, 18.557], [6.65, 1.73, 15.326], [5.799, 0.142, 17.869], [4.945, 1.625, 16.573], [6.396, 4.414, 23.112], [8.143, 3.289, 22.817], [1.143, 7.079, 24.209], [7.958, 4.994, 19.153], [0.958, 10.301, 18.798], [8.144, 5.817, 22.628], [9.93, 9.081, 19.05], [4.19, 0.649, 12.559], [6.273, 8.297, 16.399], [1.142, 0.57, 22.628], [9.918, 4.835, 20.907], [6.403, 9.665, 23.107], [4.077, 0.007, 19.564], [4.37, 0.429, 15.069], [9.421, 3.929, 17.119], [7.898, 7.421, 12.803], [2.977, 3.37, 19.344], [9.342, 1.638, 15.552], [6.366, 2.741, 17.89], [7.085, 1.296, 19.119], [4.144, 6.907, 12.372], [2.911, 7.168, 17.63], [8.267, 7.651, 18.785], [6.915, 7.54, 14.651], [8.242, 3.307, 15.561], [1.589, 6.433, 16.027], [10.027, 0.643, 12.973], [2.515, 6.668, 13.92], [1.464, 0.279, 15.007], [3.091, 8.533, 14.874], [6.415, 4.868, 16.253], [8.267, 4.296, 13.599], [2.682, 4.632, 21.036], [2.845, 10.183, 14.048], [5.738, 1.195, 20.306], [3.514, 9.009, 17.982], [3.884, 4.769, 18.029], [8.526, 2.327, 19.642], [10.184, 7.435, 20.489], [6.281, 0.382, 13.57], [4.264, 6.121, 15.412]]}, "structure_after_r2SCAN": {"cell_angstrom": [10.5, 10.5, 30.0], "elements": "O O Si O O O O Si O O O Si O O O Si O Si Si O O O O O O O Si O Si Si O O O Si O O Si O Si O Si O O O O Si O O Si O Si O O O O Si O O Si O O Si Si O O Si Si O Si Si O O O O Hf O O O O O O O O O Hf Hf O Hf Hf O O Hf O Hf O O O Hf O Hf Hf O O O O O O Hf Hf O O O Hf Hf O O Hf O Hf O O Hf O O O Hf O O O O Hf Hf O Hf O O O Hf O O O O Hf Hf O O O Pa O O Nb O Pa O Pa Pa O O Pa O O O O O Nb O O O O O Pa O", "tags": "1000100110000110010010110010011010101111100110011111001110000100111100112212111222122212111221121121212122212211121212112222122111122211211121211111111111111111111111111111", "positions_angstrom": [[6.512, 9.032, 10.047], [10.329, 9.98, 5.58], [3.38, 1.358, 6.283], [6.757, 5.049, 8.477], [0.992, 9.529, 9.912], [6.169, 8.656, 5.78], [4.841, 9.188, 7.962], [3.78, 7.283, 10.828], [6.487, 2.463, 12.525], [3.032, 5.545, 5.355], [8.821, 7.913, 5.656], [7.364, 7.682, 6.324], [7.902, 3.769, 6.508], [8.486, 7.236, 10.319], [4.108, 3.442, 12.27], [0.332, 0.782, 6.399], [10.494, 8.426, 7.689], [4.23, 2.048, 9.238], [10.331, 9.633, 8.778], [9.469, 2.91, 8.504], [9.135, 4.088, 10.855], [4.723, 3.605, 9.104], [6.161, 4.67, 11.082], [3.095, 2.002, 10.372], [10.488, 4.592, 6.8], [1.016, 7.548, 5.39], [10.217, 3.437, 9.826], [3.54, 8.05, 6.018], [9.413, 3.357, 6.944], [5.677, 3.873, 12.409], [2.122, 5.201, 13.618], [0.295, 0.471, 8.002], [0.346, 2.19, 10.664], [10.304, 8.426, 6.058], [4.516, 6.224, 9.768], [1.853, 0.997, 5.963], [1.269, 8.698, 11.255], [10.287, 8.415, 11.824], [3.39, 2.046, 11.939], [7.909, 9.946, 14.32], [0.417, 1.992, 12.288], [9.912, 2.078, 6.076], [6.963, 6.157, 6.02], [5.227, 0.778, 9.621], [0.83, 4.528, 9.277], [3.625, 4.202, 6.121], [1.872, 6.428, 7.521], [2.098, 7.31, 10.91], [7.826, 8.384, 9.39], [4.028, 8.84, 10.361], [5.543, 4.93, 9.606], [2.102, 9.351, 12.511], [3.558, 1.579, 7.89], [3.666, 2.724, 5.432], [7.959, 10.611, 18.854], [5.122, 9.641, 9.482], [4.259, 3.74, 15.628], [4.324, 0.111, 5.816], [2.386, 6.914, 6.037], [5.187, 4.408, 6.489], [7.48, 7.823, 7.923], [9.125, 7.308, 11.831], [4.714, 9.126, 6.361], [2.556, 3.998, 7.345], [9.956, 6.002, 12.312], [9.469, 4.467, 12.41], [5.029, 5.06, 15.186], [10.607, 3.449, 12.92], [6.7, 4.818, 6.866], [1.29, 4.928, 7.757], [8.556, 6.904, 15.578], [8.837, 9.657, 9.324], [6.253, 6.44, 24.306], [1.003, 9.194, 22.545], [6.032, 5.315, 18.326], [0.995, 6.467, 22.354], [3.462, 2.08, 17.86], [0.174, 8.569, 14.568], [6.776, 8.174, 20.509], [4.507, 9.196, 22.533], [4.505, 1.221, 22.348], [6.253, 1.19, 24.301], [1.998, 1.752, 12.713], [2.75, 6.442, 24.299], [9.756, 10.314, 22.842], [8.001, 2.477, 23.938], [0.853, 8.106, 18.08], [8.002, 7.726, 23.935], [10.225, 7.746, 16.268], [5.573, 9.194, 13.635], [2.948, 7.524, 19.678], [4.503, 2.479, 23.932], [4.502, 3.945, 22.543], [6.535, 9.12, 18.353], [9.646, 9.634, 16.674], [9.753, 8.879, 24.37], [5.744, 4.829, 13.721], [9.662, 4.304, 18.899], [6.251, 8.882, 24.357], [1.132, 6.701, 20.219], [4.503, 7.731, 23.927], [5.04, 9.505, 19.778], [6.251, 3.631, 24.366], [5.97, 5.636, 20.362], [0.999, 3.942, 22.542], [9.75, 6.437, 24.306], [8.009, 9.191, 22.545], [9.87, 10.5, 14.804], [9.748, 5.061, 22.835], [9.749, 3.629, 24.363], [2.596, 10.364, 20.668], [0.962, 5.448, 18.611], [4.887, 7.494, 20.488], [2.749, 5.062, 22.835], [9.903, 10.54, 20.709], [2.756, 8.881, 24.356], [1.014, 1.18, 20.293], [9.756, 1.189, 24.314], [8.287, 6.924, 20.219], [2.908, 2.305, 20.286], [2.75, 3.63, 24.362], [2.756, 10.314, 22.831], [8.008, 1.215, 22.357], [4.504, 6.466, 22.35], [0.595, 2.961, 19.373], [1.001, 2.478, 23.934], [2.757, 1.19, 24.299], [5.342, 7.292, 18.368], [6.574, 2.047, 15.197], [5.749, 0.618, 17.759], [4.884, 2.036, 16.481], [6.253, 5.062, 22.837], [7.999, 3.938, 22.542], [1.0, 7.728, 23.934], [8.029, 5.561, 18.699], [0.82, 10.825, 18.559], [8.0, 6.465, 22.353], [9.855, 9.561, 18.898], [4.218, 0.762, 12.495], [6.329, 8.72, 16.36], [0.998, 1.219, 22.353], [9.799, 5.385, 20.663], [6.259, 10.314, 22.832], [3.956, 0.634, 19.386], [4.314, 0.781, 15.001], [9.498, 4.175, 16.882], [7.892, 7.571, 12.823], [2.566, 3.863, 18.986], [9.209, 1.882, 15.406], [6.414, 3.201, 17.674], [7.032, 1.784, 18.992], [4.154, 6.978, 12.35], [2.956, 7.829, 17.404], [8.316, 8.095, 18.433], [6.894, 7.778, 14.678], [8.135, 3.573, 15.535], [1.629, 6.82, 16.025], [10.058, 0.802, 12.89], [2.446, 6.974, 13.834], [1.427, 0.544, 14.991], [3.059, 8.82, 15.0], [6.365, 5.344, 16.137], [8.328, 4.358, 13.534], [2.529, 5.157, 20.714], [2.815, 10.423, 14.066], [5.649, 1.763, 20.124], [3.39, 9.667, 17.782], [4.04, 5.055, 18.122], [8.403, 2.878, 19.544], [10.024, 7.952, 20.335], [6.242, 0.595, 13.571], [4.283, 6.495, 15.195]]}, "run_times": ["melt and quench of 2 cells with the learned potential PET-MAD, 64 runs (172 atoms): 2,257 to 5,533 s each on 4 vCPUs (AMD EPYC, Intel Xeon).", "r²SCAN relaxation, 128 runs (172 atoms): 308 to 2,374 s each on 16 vCPUs (AMD EPYC, Intel Xeon).", "HSE06 single point, 4 runs (172 atoms): 555 to 691 s each on 16 vCPUs (AMD EPYC)."]}